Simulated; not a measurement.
{"formula": "Na2S2O3", "space_group": "P2_1/c", "property": "band gap", "method": {"name": "HSE06, without phonons or spin–orbit coupling, but for the values that name the coupling", "program": "dft"}, "notes": ["Coordinates of k are in the reciprocal axes of the conventional cell."], "structure": {"cell": {"a": 8.48, "b": 8.077, "c": 6.4, "beta": 96.81}, "sites": [["Na", "4e", 0.0464, 0.1967, 0.1236], ["Na", "4e", 0.4177, 0.6261, 0.7046], ["S", "4e", 0.2331, 0.5479, 0.2044], ["S", "4e", 0.2883, 0.1047, 0.4753], ["O", "4e", 0.1182, 0.0372, 0.824], ["O", "4e", 0.1634, 0.7041, 0.1163], ["O", "4e", 0.3834, 0.5857, 0.3394]], "relaxed_in": "r²SCAN", "starting_structure": "a measured one from the Crystallography Open Database"}, "values": {"band_gap_eV": 5.69, "gap_type": "indirect", "valence_top_at": "zone-boundary point k = (0.5, 0.5, −0.5)", "conduction_bottom_at": "Γ", "least_direct_gap_eV": 5.73, "least_direct_gap_at": "Γ", "band_gap_with_spin_orbit_eV": 5.68}, "ground_state": {"method": "r²SCAN", "program": "dft", "energy_above_hull_meV_per_atom": 44, "band_gap_eV": 4.84, "magnetic_order": "none"}, "notes_on_the_results": {"notes": ["The gap with spin–orbit coupling is HSE06's, less the 0.01 eV that the coupling takes from the gap in r²SCAN on this structure."], "on_the_method": {"known_error": "In our tests on crystals other than halides to which it gave 4 to 6 eV, HSE06 missed 14 measured band gaps by 0.4 eV on average, nearly always too narrow, and 28 edges of absorption by as much, either way."}}, "run_times": {"this_property": ["HSE06 single point with band energies (28 atoms, 12 k-points, bands at 6 k-points): 26 s on 16 vCPUs (AMD EPYC).", "r²SCAN+SOC single point with band energies (28 atoms, 24 k-points, with a search for the band edges over many further k-points): 29 s on 16 vCPUs (AMD EPYC).", "Together these used 15 vCPU-minutes.", "Of these, the runs added for a study of the band edges with spin–orbit coupling (methods run: r²SCAN+SOC) used 7.7 vCPU-minutes.", "A calculation may also rest on runs that weren't added for it."]}}